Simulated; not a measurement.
{"formula": "PuSb2", "space_group": "Cmce", "property": "electric field gradients and quadrupole couplings", "method": {"name": "r²SCAN+rVV10", "program": "dft", "known_error": "In our tests on 74 crystals, none a known magnet or with a U, 83 quadrupole couplings lay typically 10% from the measured ones, but small ones can be far off, and in four salts with nearly degenerate d orbitals Fe's Mössbauer splittings were mostly 1.6 to 3 times too large."}, "notes": ["The gradients are for atoms at rest. Vzz is the tensor's principal value of largest size. A coupling is the size of eQVzz/h, for the isotope's tabulated quadrupole moment Q (Stone, IAEA, INDC(NDS)-0833, 2021). A site's number counts its element's sites in the structure's order.", "Spin–orbit coupling is left out, which can move the gradients at and beside Pu and Sb. In our tests it moved some heavy elements' by next to nothing, and Bi's in Bi₂Se₃ by over half.", "The gradients are those of the magnetic state, whose order, uneven filling of the orbitals or slight distortion can give a site a gradient or an asymmetry that the structure's symmetry forbids. Where it makes a site's atoms differ, the largest is given. An NQR line leaves out the hyperfine field of that order, which would split it.", "The remaining notes are on the crystal's structure and ground state.", "A partly filled 5f shell has several states in r²SCAN, and a calculation can end in one that is up to 0.1 eV per atom above the lowest, with another gap and another ranking of the magnetic orders. In our tests, r²SCAN's volumes for metals with moments on plutonium ran from 6% too small to 10% too large.", "The ground state's moments on plutonium are the spins alone, without the orbital moments that spin–orbit coupling brings. The real moments on plutonium, and their order, may be quite different, and in many such metals they vanish.", "DFT can miss strong correlation in the 5f bands of plutonium, so the real states at the Fermi level may be quite different.", "r²SCAN+rVV10 can give a metal moments that are too large, or that the real one lacks, and can choose the wrong order."], "caution": "The crystal's structure or ground state is in some doubt; see the notes after the results.", "values": {"sites": {"Pu": {"Vzz_1e21_V_per_m2": null}, "Sb1": {"Vzz_1e21_V_per_m2": -35.2, "asymmetry": 0.03, "Vzz_axis": "along c", "isotope": "121Sb", "quadrupole_coupling_size_MHz": 462, "highest_NQR_line_MHz": 139}, "Sb2": {"Vzz_1e21_V_per_m2": 36.5, "asymmetry": 0.07, "Vzz_axis": "towards a neighbouring Sb", "isotope": "121Sb", "quadrupole_coupling_size_MHz": 480, "highest_NQR_line_MHz": 144}}}, "structure": {"cell": {"a": 6.202, "b": 6.107, "c": 17.607}, "sites": [["Pu", "8f", 0, 0.1389, 0.1087], ["Sb", "8e", 0.25, 0.3796, 0.25], ["Sb", "8f", 0, 0.1424, 0.4351]], "relaxed_in": "r²SCAN+rVV10", "starting_structure": "a calculated one from the Materials Project"}, "ground_state": {"method": "r²SCAN+rVV10", "program": "dft", "energy_above_hull_meV_per_atom": 0, "magnetic_order": "antiferromagnetic"}, "notes_on_the_results": {"notes": ["In 10²¹ V/m², Vzz comes out as +16.1 (asymmetry 0.66) at Pu. That isn't given as a value, since the f shell may be partly filled, and this calculation can't be relied on for which of its orbitals are filled.", "By Löwdin's projections, Sb1's p orbital along the axis of Vzz holds 1.28 electrons, and the two across it 0.97 each on average; Sb2's p orbital along the axis of Vzz holds 0.90 electrons, and the two across it 1.23 each on average. These counts move charge from anions to cations, so they compare only between sites with like neighbours, and to about 0.03 electron. In our tests such counts followed large changes of a gradient, but not always those of about 10%.", "The remaining notes are on the crystal's structure and ground state.", "One compound that might be among its lowest competing phases, Pu₂Sb₅ (structure by analogy, space group P2_1/m, with 28 atoms in its primitive cell), went uncalculated, so the energy above the hull may be too low.", "Learned potentials relaxed some other structures of this formula and put them higher, and DFT didn't calculate them, so one may still be lower."]}, "run_times": {"this_property": ["r²SCAN+rVV10 single point with electric field gradients, 2 runs (24 atoms, spin-polarised): 1.7 min (128 k-points) and 1.9 min (324 k-points) on 16 vCPUs (AMD EPYC).", "r²SCAN+rVV10 single point (24 atoms, 128 k-points, spin-polarised): 2.2 min on 16 vCPUs (AMD EPYC).", "Together these used 93 vCPU-minutes."]}}